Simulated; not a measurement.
{"formula": "Cs3VO(CO3)(O2)2", "space_group": "Cm", "property": "dielectric response", "method": {"name": "r²SCAN perturbation theory, at 0 K", "program": "dft", "known_error": "In our tests against measurements, in r²SCAN, electronic permittivities under 5, in transition metals' compounds, were typically 10% off (4 crystals), and static ones under 20 were 4% off (85, mostly measured at room temperature)."}, "notes": ["The indices and the reflectance, at normal incidence, hold well below the gap and above the vibrations, and the polarisability is by Clausius and Mossotti's relation. A single permittivity is a mean over directions, and the single index and the reflectance follow from the mean electronic permittivity. The principal indices are listed lowest first, and the birefringence is their spread.", "Tensors have x along a and y in the plane of a and b, and a Born tensor is that of the atom at its site's listed position, with a row for each direction of the field. An element's sites are numbered in the structure's order.", "The listed frequencies are harmonic, at Γ and transverse, with each degenerate set given once. Stability away from Γ wasn't calculated.", "The static permittivity is for a cell that keeps its shape, so it leaves out any part from a piezoelectric strain.", "The remaining notes are on the crystal's structure and ground state.", "In a chromate or an alkali metal's vanadate, the gap in r²SCAN can be too wide, as four were by 15 to 23% in our tests."], "structure": {"cell": {"a": 9.45, "b": 10.113, "c": 6.18, "beta": 123.3}, "sites": [["Cs", "2a", 0, 0, 0], ["Cs", "4b", 0.0321, 0.2808, 0.5468], ["V", "2a", 0.4038, 0, 0.9144], ["C", "2a", 0.7264, 0, 0.2418], ["O", "2a", 0.3001, 0, 0.6001], ["O", "2a", 0.634, 0, 0.3353], ["O", "2a", 0.6404, 0, 0.9857], ["O", "2a", 0.8855, 0, 0.3765], ["O", "4b", 0.2978, 0.127, -0.003], ["O", "4b", 0.4258, 0.1896, 0.9728]], "relaxed_in": "r²SCAN", "starting_structure": "a measured one from the Crystallography Open Database"}, "values": {"static_permittivity": 7.05, "electronic_permittivity": 2.66, "ionic_permittivity": 4.39, "refractive_index": 1.63, "principal_refractive_indices": [1.625, 1.63, 1.636], "birefringence": 0.011, "reflectance_below_the_gap": 0.057, "electronic_polarisability_Å3_per_formula_unit": 21.0, "static_permittivity_tensor": [[7.05, 0, 0.67], [0, 6.55, 0], [0.67, 0, 7.53]], "electronic_permittivity_tensor": [[2.65, 0, 0.02], [0, 2.66, 0], [0.02, 0, 2.66]], "born_charges_e": [{"site": "Cs1", "mean": 1.46, "tensor": [[1.61, 0, -0.12], [0, 1.34, 0], [-0.07, 0, 1.42]]}, {"site": "Cs2", "mean": 1.38, "tensor": [[1.17, 0.02, -0.07], [-0.11, 1.46, -0.29], [-0.07, -0.09, 1.51]]}, {"site": "V", "mean": 2.97, "tensor": [[2.32, 0, 0.1], [0, 3.22, 0], [-0.05, 0, 3.35]]}, {"site": "C", "mean": 2.0, "tensor": [[3.14, 0, 0.88], [0, 0.14, 0], [0.59, 0, 2.73]]}, {"site": "O1", "mean": -1.41, "tensor": [[-0.75, 0, 0.12], [0, -0.77, 0], [0.21, 0, -2.72]]}, {"site": "O2", "mean": -1.43, "tensor": [[-1.96, 0, 0.16], [0, -0.67, 0], [0.13, 0, -1.65]]}, {"site": "O3", "mean": -1.34, "tensor": [[-1.62, 0, -0.31], [0, -0.4, 0], [-0.15, 0, -2.01]]}, {"site": "O4", "mean": -1.55, "tensor": [[-2.18, 0, -0.84], [0, -0.91, 0], [-0.76, 0, -1.55]]}, {"site": "O5", "mean": -0.84, "tensor": [[-1.09, 0.29, 0.11], [0.91, -0.74, -0.18], [0.18, -0.06, -0.68]]}, {"site": "O6", "mean": -0.89, "tensor": [[-0.36, 0.18, -0.03], [-0.43, -1.7, -0.03], [-0.07, -0.08, -0.62]]}], "infrared_active_frequencies_cm-1": [47, 48, 57, 59, 66, 71, 73, 94, 102, 109, 125, 126, 149, 174, 196, 216, 255, 287, 296, 299, 318, 332, 379, 435, 488, 601, 639, 683, 730, 841, 927, 936, 960, 1054, 1345, 1567], "permittivity_that_each_adds": [0.0, 0.34, 0.0, 0.28, 0.43, 0.46, 0.65, 0.32, 0.1, 0.88, 0.15, 0.16, 0.12, 0.04, 0.02, 0.02, 0.0, 0.0, 0.02, 0.0, 0.01, 0.01, 0.05, 0.02, 0.01, 0.07, 0.03, 0.0, 0.01, 0.0, 0.04, 0.02, 0.01, 0.0, 0.03, 0.04], "other_optical_frequencies_cm-1": [], "highest_polar_longitudinal_frequency_cm-1": 1607}, "ground_state": {"method": "r²SCAN", "program": "dft", "energy_above_hull_meV_per_atom": 48, "magnetic_order": "none"}, "notes_on_the_results": {"notes": ["Of the 4.39 that the ions add to the mean permittivity, 0.88 comes from the vibration at 109 cm⁻¹ (kinetic energy 45% O, 36% Cs and 13% V), 0.65 from that at 73 cm⁻¹ (62% Cs and 26% O) and 0.46 from that at 71 cm⁻¹ (70% Cs and 23% O). The lowest vibration that adds 0.1 or more is at 48 cm⁻¹ (90% Cs), and adds 0.34. The polar vibrations' mean frequency, weighted by what each adds and taken over inverse squares, is 79 cm⁻¹.", "The lowest optical vibration's kinetic energy is 85% Cs and 13% O, and the highest one's 72% C and 28% O."]}, "run_times": {"this_property": ["r²SCAN DFPT Γ-point phonons, permittivity and Born charges with their ground state (13 atoms, 75 k-points, further k-points of its own for the field's response): 40 s on 16 vCPUs (AMD EPYC)."]}}